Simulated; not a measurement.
{"formula": "Hf3AlN", "space_group": "Cmcm", "property": "relaxed structure and formation energy", "method": {"name": "r²SCAN", "program": "dft", "known_error": "On compounds other than oxides and halides in our tests, it missed measured formation enthalpies by 0.06 eV per atom and volumes by 1.6% on average."}, "notes": ["A learned potential took the relaxation's first steps, and DFT finished it. No distortion of lower symmetry was looked for, except any that an order of spins or orbitals brings, so the crystal may be unstable against one.", "The values with spin–orbit coupling rest on a further run, with no atom moved. All the others leave it out.", "The hull is built from a list of measured and predicted phases of these elements, in the same method. Most of those were relaxed by a learned potential and then loosely by DFT, which in a few left the potential's cell as it was.", "In our tests the cohesive energies of 22 transition metals missed by 0.4 eV per atom on average, and a compound carries its elements' errors in proportion.", "The states at the Fermi level are averaged over about 0.1 eV.", "A label such as Hf1 counts that element's sites, in the structure's order.", "The formation energy is relative to hcp Hf, fcc Al and N₂ molecules."], "values": {"formation_energy_eV_per_atom": -1.051, "energy_above_hull_meV_per_atom": 0, "cohesive_energy_eV_per_atom": 6.54, "band_gap_eV": 0.0, "states_at_fermi_level_per_eV_per_atom": 0.46, "unenhanced_sommerfeld_coefficient_mJ_per_K2_per_mol_of_atoms": 1.09, "density_g_per_cm3": 11.52, "volume_Å3_per_atom": 16.62, "magnetic_order": "none", "formation_energy_with_spin_orbit_eV_per_atom": -1.054, "band_gap_with_spin_orbit_eV": 0.0, "states_at_fermi_level_with_spin_orbit_per_eV_per_atom": 0.47, "dimensions_of_bonding": 3, "is_polar": false, "nearest_neighbours_Å": {"Hf–N": 2.24, "Hf–Al": 2.84}, "neighbours": {"Hf1": "2 N at 2.27 Å (155° apart), 3 Al (2 at 2.84 and 1 at 3.36 Å) and 10 Hf (4 at 3.15, 4 at 3.22 and 2 at 3.31 Å)", "Hf2": "2 N at 2.24 Å (95° apart), 3 Al (2 at 2.85 and 1 at 2.91 Å) and 10 Hf at 3.01 to 3.68 Å", "Al": "9 Hf (8 at 2.84 to 2.91 and 1 at 3.36 Å) and 2 Al at 3.31 Å", "N": "6 Hf (4 at 2.24 and 2 at 2.27 Å) [NHf₆ octahedron, angles 85 to 95°]"}, "lowest_mixture_of_other_formulas": [{"formula": "Hf4Al3", "space_group": "P6/mmm", "share_of_atoms": 0.467, "formation_energy_eV_per_atom": -0.446, "structure_is_from": "the Materials Project"}, {"formula": "Hf3N2", "space_group": "R-3m", "share_of_atoms": 0.444, "formation_energy_eV_per_atom": -1.608, "structure_is_from": "the Materials Project"}, {"formula": "Hf3N", "space_group": "P6_322", "share_of_atoms": 0.089, "formation_energy_eV_per_atom": -1.051, "structure_is_from": "Alexandria"}], "energy_above_that_mixture_meV_per_atom": -35}, "measured": ["Measured on Hf3AlN (phase not stated): density 11.2 g/cm³ (ceramic)."], "structure": {"cell": {"a": 3.308, "b": 11.345, "c": 8.857}, "sites": [["Hf", "4c", 0, 0.0434, 0.25], ["Hf", "8f", 0, 0.3714, 0.0421], ["Al", "4c", 0, 0.7469, 0.25], ["N", "4a", 0, 0, 0]], "relaxed_in": "r²SCAN", "before_relaxation": {"source": "a calculated one from the Materials Project", "space_group": "Cmcm", "cell": {"a": 3.303, "b": 11.324, "c": 8.839}, "sites": [["Hf", "4c", 0, 0.0432, 0.25], ["Hf", "8f", 0, 0.3718, 0.042], ["Al", "4c", 0, 0.7471, 0.25], ["N", "4a", 0, 0, 0]]}}, "notes_on_the_results": {"notes": ["Learned potentials relaxed some other structures of this formula and put them higher, and DFT didn't calculate them. The nearest is in space group Pm-3m, and is estimated to lie about 135 meV per atom higher.", "The relaxed crystal is itself among the listed phases, one from the Materials Project, and the Materials Project or the COD lists a sample in its space group.", "No lower state came from starting with parallel spins."]}, "run_times": {"relaxation_and_ground_state": ["r²SCAN single point, 5 runs (10 atoms): from 9 s (180 k-points, light settings) to 45 s (180 k-points, spin-polarised, light settings) on 4 vCPUs, summing to 2.3 min.", "r²SCAN relaxation (10 atoms, 288 k-points, 6 steps): 28 s on 16 vCPUs (AMD EPYC).", "r²SCAN single point with band energies (10 atoms, 288 k-points, bands at 238 k-points): 19 s on 16 vCPUs (Intel Xeon).", "r²SCAN single point with density of states (10 atoms, 108 k-points, 864-point k-mesh for the density of states): 7 s on 16 vCPUs (AMD EPYC).", "r²SCAN+SOC single point with density of states (10 atoms, 108 k-points, 864-point k-mesh for the density of states): 98 s on 16 vCPUs (AMD EPYC).", "Together these used 50 vCPU-minutes."]}}